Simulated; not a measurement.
{"formula": "RbCaF3", "space_group": "Pm-3m", "property": "the thermal expansion, the Grüneisen parameter, and the volume and bulk modulus when warm", "method": {"name": "quasi-harmonic phonons, starting from the crystal as relaxed in r²SCAN", "program": "The DFT code; the learned potential PET-OMAD; the learned potential PET-MAD; the learned potential PET-OMat", "settings": {"functional": "PBEsol", "axes": false}, "run_in": "PBEsol", "in_general": "Phonons at a few wavevectors are calculated with the crystal pulled and pushed, after relaxing it in the chosen functional. Grüneisen's relation gives the expansion, at the volume of 0 K. Further anharmonicity and magnetic disorder are left out. For 50 simple crystals at 300 K, PBEsol and r²SCAN were typically 5–10% off measurement, and one time in ten a quarter off (Adachi, 2009; Corruccini and Gniewek, 1961; others). The DFT code gives the forces and stresses. Our own scripts take the compliance and the phonons by finite differences, and sum over the modes. Learned potentials, on structures that they relaxed, usually guide the choice of wavevectors and swelling."}, "values": {"mean_linear_thermal_expansion_at_300_K_by_PBEsol_in_10⁻⁶/K": null, "mean_linear_thermal_expansion_from_300_to_1000_K_by_PBEsol_in_10⁻⁶/K": null, "mean_Grüneisen_parameter_at_300_K_by_PBEsol": null, "thermal_pressure_coefficient_at_300_K_by_PBEsol_in_MPa/K": null, "Reuss_bulk_modulus_at_300_K_by_PBEsol_in_GPa": null, "heat_capacity_at_constant_pressure_at_300_K_by_PBEsol_in_J/(K·mol_of_atoms)": null, "volume_at_300_K_with_vibrations_by_PBEsol_in_Å³_per_atom": null, "mean_linear_thermal_expansion_at_300_K_in_the_full_quasi-harmonic_approximation_by_PBEsol_in_10⁻⁶/K": null, "share_of_the_positive_part_of_the_expansion_at_300_K_that_modes_with_a_negative_Grüneisen_parameter_cancel_by_PBEsol_in_%": null}, "structure": {"cell": {"a": 4.45}, "sites": [["Rb", "1a", 0, 0, 0], ["Ca", "1b", 0.5, 0.5, 0.5], ["F", "3c", 0, 0.5, 0.5]], "relaxed_in": "r²SCAN", "starting_structure": "a measured one from the Crystallography Open Database"}, "notes_on_the_results": {"notes": ["Thermal expansion, quasi-harmonic to first order, in the DFT code with PBEsol, after relaxing the crystal again in that method, to 17.46 Å³ per atom. There is no quasi-harmonic expansion, since in the learned potentials PET-OMAD, PET-MAD and PET-OMat, which relax the structure in place of DFT, the crystal has imaginary modes of 62i, 65i and 52i cm⁻¹ at rest or under a slight strain, and in DFT too a frozen phonon at q = (1/2, 1/2, 1/2) that moves F the furthest lowers its energy, by 2.6 meV per atom with nothing relaxed. Here q is in the reciprocal axes of the conventional cell."]}, "run_times": {"this_calculation": ["PBEsol single point, 12 runs: from 3 s (5 atoms, 5×5×5 k-mesh) to 12 s (20 atoms, 147 k-points) on 4 vCPUs (Intel Xeon), summing to 74 s.", "PBEsol relaxation (5 atoms, 5×5×5 k-mesh, 5 steps): 5 s on 4 vCPUs (Intel Xeon).", "The learned potential PET-OMAD, relaxation, and quasi-harmonic phonons in supercells (5-atom unit cell): 21 s on 4 vCPUs (AMD EPYC).", "The learned potential PET-MAD, relaxation, and quasi-harmonic phonons in supercells (5-atom unit cell): 37 s on 4 vCPUs (AMD EPYC).", "The learned potential PET-OMat, relaxation, and quasi-harmonic phonons in supercells (5-atom unit cell): 21 s on 4 vCPUs (AMD EPYC).", "The learned potential PET-MAD, search for soft phonons and shears in small supercells, with nothing relaxed (5-atom unit cell, 13 irreducible q-points): 28 s on 4 vCPUs (AMD EPYC).", "The learned potential PET-OMat, search for soft phonons and shears in small supercells, with nothing relaxed (5-atom unit cell, 13 irreducible q-points): 18 s on 4 vCPUs (AMD EPYC).", "Together these used 14 vCPU-minutes."]}}